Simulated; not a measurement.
{"formula": "Pd8Sn2Te", "space_group": "I4/mmm", "property": "electric field gradients and quadrupole couplings", "method": {"name": "r²SCAN", "program": "our DFT code", "known_error": "In our tests on 74 crystals, 83 quadrupole couplings of various elements lay typically 10% from the measured ones, and within 25% four times in five, though small ones can be far off."}, "notes": ["The gradients are for atoms at rest. Vzz is the tensor's principal value of largest size. A coupling is the size of eQVzz/h, for the isotope's tabulated quadrupole moment Q (Stone, IAEA, INDC(NDS)-0833, 2021). A site's number counts its element's sites in the structure's order.", "Spin–orbit coupling is left out, which can move the gradients at and beside Sn and Te. In our tests it moved some heavy elements' by next to nothing, and Bi's in Bi₂Se₃ by over half."], "caution": "Some of these results are doubtful; see the notes after them.", "structure": {"cell": {"a": 4.05, "c": 22.823}, "sites": [["Pd", "4d", 0, 0.5, 0.25], ["Pd", "4e", 0, 0, 0.1622], ["Pd", "8g", 0, 0.5, 0.0777], ["Sn", "4e", 0, 0, 0.3335], ["Te", "2a", 0, 0, 0]], "relaxed_in": "r²SCAN", "starting_structure": "a calculated one from the Alexandria database"}, "values": {"sites": {"Pd1": {"Vzz_1e21_V_per_m2": 3.91, "asymmetry": 0.0, "Vzz_axis": "along c", "isotope": "105Pd", "quadrupole_coupling_size_MHz": 62.4, "highest_NQR_line_MHz": 18.7}, "Pd2": {"Vzz_1e21_V_per_m2": -5.29, "asymmetry": 0.0, "Vzz_axis": "along c", "isotope": "105Pd", "quadrupole_coupling_size_MHz": 84.4, "highest_NQR_line_MHz": 25.3}, "Pd3": {"Vzz_1e21_V_per_m2": 4.07, "asymmetry": 0.06, "Vzz_axis": "along c", "isotope": "105Pd", "quadrupole_coupling_size_MHz": 65.0, "highest_NQR_line_MHz": 19.5}, "Sn": {"Vzz_1e21_V_per_m2": -3.19, "asymmetry": 0.0}, "Te": {"Vzz_1e21_V_per_m2": null}}}, "ground_state": {"method": "r²SCAN", "program": "our DFT code", "energy_above_hull_meV_per_atom": 26, "magnetic_order": "none"}, "notes_on_the_results": {"notes": ["In 10²¹ V/m², Vzz comes out as +1.99 (asymmetry 0.00) at Te. That isn't given as a value, since it changes much with the k-points.", "At Pd1, a coarser mesh of k-points changes the gradient by 6%.", "At Pd2, a coarser mesh of k-points changes the gradient by 5%.", "By Löwdin's projections, Pd1's d orbitals hold 9.37 electrons, and dxy + dx²−y² − (dxz + dyz)/2 − dz² is +0.02, with z along the axis of Vzz; Pd2's d orbitals hold 9.41 electrons, and dxy + dx²−y² − (dxz + dyz)/2 − dz² is −0.06, with z along the axis of Vzz; Pd3's d orbitals hold 9.39 electrons, and dxy + dx²−y² − (dxz + dyz)/2 − dz² is +0.04, with z along the axis of Vzz. These counts move charge from anions to cations, so they compare only between sites with like neighbours, and to about 0.03 electron. A positive imbalance makes Vzz more positive, but uneven p orbitals, which aren't counted, often outweigh it.", "The gradient at Pd1, Pd2 and Pd3 is what is left of large parts that cancel. In our repeats of gradients over 0.3 × 10²¹ V/m² that passed our other checks, our DFT code's and VASP's sizes differed by over a quarter at 3 of 36 sites of Pd and 12 of 55 of Pt.", "At Sn, a coarser mesh of k-points may change the gradient by up to a quarter, or by 0.04 × 10²¹ V/m² where it is small."]}, "run_times": {"this_property": ["Our DFT code, r²SCAN single point with electric field gradients (11 atoms, 1,024 k-points): 11 s on 16 vCPUs (AMD EPYC).", "Our DFT code, r²SCAN single point with electric field gradients (11 atoms, 576 k-points): 42 s on 4 vCPUs (Intel Xeon).", "Our DFT code, r²SCAN single point (11 atoms, 576 k-points): 62 s on 4 vCPUs (Intel Xeon).", "Together these used 9.9 vCPU-minutes."]}}